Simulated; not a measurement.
{"formula": "RbI", "space_group": "Fm-3m", "property": "an insulator's gap by self-consistent GW, the same whatever the starting functional", "method": {"name": "QSGW, starting from the crystal as relaxed in r²SCAN+rVV10", "program": "VASP 6.6.1; our DFT code", "as_run": ["QSGW, by VASP on top of our DFT code's G₀W₀, on the structure that r²SCAN+rVV10 relaxed in our DFT code, without spin–orbit coupling or phonons. Starting from HSE06, the levels and orbitals are iterated in both G and the screening."], "by_quantity": ["band gap, least direct gap: QSGW"], "in_general": "Quasiparticle self-consistent GW iterates the levels and orbitals until they reproduce themselves, so it doesn't depend on the starting functional. Its screening lacks the attraction between electrons and holes and is too weak, so its gaps were 0.55 eV wider than measured ones on average over 154 crystals (Großmann and colleagues, 2025). Spin–orbit coupling and phonons, which both narrow gaps, are left out. Our DFT code calculates the first step and VASP the further cycles. Our own scripts extrapolate the first step in plane waves and k-points, add the cycles' change, corrected for their coarse mesh, and interpolate onto denser bands."}, "notes": ["QSGW, by VASP on top of our DFT code's G₀W₀, on the structure that r²SCAN+rVV10 relaxed in our DFT code, without spin–orbit coupling or phonons. Starting from HSE06, the levels and orbitals are iterated in both G and the screening.", "Spin–orbit coupling on I can narrow the gap by tenths of an eV or more where its p or d states form a band edge, above all a degenerate one."], "values": {"band_gap_by_QSGW_in_eV": 7.39, "least_direct_gap_by_QSGW_in_eV": 7.39}, "structure": {"cell": {"a": 7.303}, "sites": [["Rb", "4a", 0, 0, 0], ["I", "4b", 0.5, 0.5, 0.5]], "relaxed_in": "r²SCAN+rVV10", "starting_structure": "a measured one from the Crystallography Open Database"}, "notes_on_the_results": {"notes": ["Band gap by QSGW: 7.39 eV, direct, at Γ.", "Between the two edge states HSE06 gives a gap of 4.93 eV, one step of GW from it gives 6.63 and QSGW gives 7.39."], "on_the_method": {"caveats": ["The numerical error is about ±0.10 eV, its largest part from the cycles' k-mesh."], "uncertainty_of_the_calculation": {"band gap": "0.1 eV"}}}, "run_times": {"this_calculation": ["Our DFT code, G₀W₀@HSE06 quasiparticle energies with their ground state, 2 runs (2 atoms, 234 bands, 100 eV screening cutoff): 2.2 min (4×4×4 k-mesh) and 2.2 min (3×3×3 k-mesh) on 4 vCPUs (Intel Xeon).", "Our DFT code, G₀W₀@r²SCAN quasiparticle energies with their ground state, 4 runs (2 atoms, 2×2×2 k-mesh): from 10 s (234 bands, 100 eV screening cutoff) to 6.0 min (1,782 bands, 400 eV screening cutoff) on 4 vCPUs (Intel Xeon), summing to 8.5 min.", "Our DFT code, r²SCAN+rVV10 single point with band energies (2 atoms, 5×5×5 k-mesh, bands at 3 k-points): 3 s on 4 vCPUs (Intel Xeon)."]}}